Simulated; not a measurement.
{"material": "Rh(001) on AlF₃(01−12) (rhombohedral trifluoride structure)", "family": "metal films on oxides and halides", "design": {"metal": "Rh(001)", "substrate": "AlF3(01-12)"}, "interface": "Rh(001) on AlF₃(01−12) (rhombohedral trifluoride structure)", "metal_structure": "fcc", "model": "A clean film on a clean face, at 0 K. It is strained to a common cell with at least six of its atoms to a layer, and never to a smaller one or a multiple of that, even where the two lattices match, so it usually meets the face at many different sites. The work of adhesion is the work to part them, or twice the metal's surface energy if that is less. The contact angle follows from it by the Young–Dupré equation.", "method": "r²SCAN+rVV10 with PAW at 450 eV, in the DFT code. The learned potential PET-MAD searched for the face's reconstruction and the film's placing, and DFT relaxed the lowest that it found, with the ceramic's lower half held and the film's outer layers rigid. There is no dipole correction. Each material's crystal and surface energy, and an insulator's band edges, were calculated once beforehand, and aren't among this design's timed runs.", "check_against_measurements": {"summary": "The work of adhesion was compared with published wetting, mostly read at second hand (Harding 1970, Ogino 1973, Li 1992, Gladkikh 2015, and others). Nearly all is of liquid drops, whose works were divided by 0.78, the median ratio of the liquids' measured tensions to the calculated surface energies. On 46 pairs, changes were 0.73 J/m² off, against 0.84 for predicting none, but changes of substrate alone were no better than predicting none, and Fe, Co and Ni on silica came out about 1 J/m² too low. So the least change is supported only for a change of metal. A single contact angle, fitted to all pairs, does better, at 0.60. Pairs that reacted in the laboratory were left out, though some are allowed here, such as Ti on MgO. The angle was not scored, and the height and the barrier are unchecked. Three pairs that were found later, on Y₂O₃ and BaTiO₃, were missed by 0.4 to 0.6 J/m², and leave those figures nearly as they are. Only 16 of the listed crystals were compared, so the rest are unchecked, as are films of Sb, Bi and compounds.", "properties": {"work of adhesion": {"bar": "missed, with an error in a change of 0.73 J/m² where at most 0.45 was allowed, and 73% of signs right where 80% were needed", "least_change_taken_as_resolved": "0.8 J/m²"}}, "failed": {"a work of adhesion's change between two substrates": "an error in a change of 0.68 J/m², against a bar of 0.45 and 0.60 for predicting no change"}}, "warnings": ["This face is polar, so half of its outermost plane was moved to the slab's other side. A real one may be compensated otherwise."], "work_of_adhesion_J_per_m2": 0.51, "work_to_part_J_per_m2": 0.51, "work_to_part_before_sides_relax_J_per_m2": 0.62, "work_to_part_by_PET_MAD_J_per_m2": 0.22, "given_back_as_sides_relax_J_per_m2": {"film": 0.03, "ceramic": 0.08}, "contact_angle_degrees": 147, "metal_surface_energy_J_per_m2": 3.08, "ceramic_surface_energy_mean_of_both_faces_J_per_m2": 1.2, "first_layer_above_highest_ceramic_atom_angstrom": 1.96, "first_layer_to_nearest_ceramic_atom": {"Rh–F": {"least_angstrom": 2.21, "mean_angstrom": 2.77, "film_atoms": 13, "film_atoms_near_the_least": 4, "near_means_within_angstrom": 0.35}, "Rh–Al": {"least_angstrom": 3.63, "mean_angstrom": 3.92, "film_atoms": 13, "film_atoms_near_the_least": 9, "near_means_within_angstrom": 0.35}}, "in_the_top_angstrom_of_a_cell_of_the_bare_face": "1 F", "area_angstrom2": 96.1, "film_principal_strains": [0.0359, -0.0057], "angle_as_laid_between_film_shortest_in_plane_bond_and_face_shortest_repeat_degrees": 34.8, "k_mesh": [3, 3, 1], "electron_barrier_with_HSE06_edges_eV": 2.45, "ceramic_HSE06_gap_on_its_mesh_eV": 10.71, "barrier_range_over_the_middle_atoms_eV": 1.2, "barrier_definition": "The bulk's HSE06 conduction edge, lined up on the electrostatic potential at the slab's middle atoms, less the slab's r²SCAN+rVV10 Fermi level. The range is the span of those atoms' line-ups. That span is between single sites of a thin, relaxed slab, and isn't the mean's error. In 173 test designs the innermost atoms alone moved the mean by at most about 0.25 eV.", "bulk_HSE06_and_r2SCAN_edges_seconds_on_16_CPUs": 45, "crystals": ["AlF₃ is indexed in R-3c, with a = 4.802 Å, c = 12.491 Å, as DFT relaxed it. It started from the Crystallography Open Database's entry 1000467, which PET-MAD relaxed first."], "structure_relaxed_by_PET_MAD": {"cell_angstrom": [[9.603, 0.0, 0.0], [0.0, 10.004, 0.0], [0.0, 0.0, 29.17]], "elements": ["F", "F", "F", "F", "F", "F", "F", "F", "F", "F", "F", "F", "Al", "Al", "Al", "Al", "Al", "Al", "Al", "Al", "F", "F", "F", "F", "F", "F", "F", "F", "F", "F", "F", "F", "F", "F", "F", "F", "F", "F", "F", "F", "F", "F", "F", "F", "Al", "Al", "Al", "Al", "Al", "Al", "Al", "Al", "F", "F", "F", "F", "F", "F", "F", "F", "F", "F", "F", "F", "F", "F", "F", "F", "F", "F", "F", "F", "F", "F", "F", "F", "Al", "Al", "Al", "Al", "Al", "Al", "Al", "Al", "F", "F", "F", "F", "F", "F", "F", "F", "F", "F", "F", "F", "Rh", "Rh", "Rh", "Rh", "Rh", "Rh", "Rh", "Rh", "Rh", "Rh", "Rh", "Rh", "Rh", "Rh", "Rh", "Rh", "Rh", "Rh", "Rh", "Rh", "Rh", "Rh", "Rh", "Rh", "Rh", "Rh", "Rh", "Rh", "Rh", "Rh", "Rh", "Rh", "Rh", "Rh", "Rh", "Rh", "Rh", "Rh", "Rh", "Rh", "Rh", "Rh", "Rh", "Rh", "Rh", "Rh", "Rh", "Rh", "Rh", "Rh", "Rh", "Rh"], "positions_angstrom": [[2.884, 2.199, 5.5], [2.884, 7.201, 5.5], [7.686, 2.199, 5.5], [7.686, 7.201, 5.5], [1.29, 0.629, 6.813], [1.29, 5.631, 6.813], [6.091, 0.629, 6.813], [6.091, 5.631, 6.813], [0.893, 3.173, 6.856], [0.893, 8.175, 6.856], [5.695, 3.173, 6.856], [5.695, 8.175, 6.856], [0.002, 4.584, 7.382], [0.002, 9.586, 7.382], [4.803, 4.584, 7.382], [4.803, 9.586, 7.382], [2.368, 2.1, 7.082], [2.368, 7.102, 7.082], [7.17, 2.1, 7.082], [7.17, 7.102, 7.082], [3.357, 3.596, 7.564], [3.357, 8.598, 7.564], [8.158, 3.596, 7.564], [8.158, 8.598, 7.564], [3.769, 0.99, 7.54], [3.769, 5.992, 7.54], [8.57, 0.99, 7.54], [8.57, 5.992, 7.54], [1.941, 2.004, 8.924], [1.941, 7.006, 8.924], [6.742, 2.004, 8.924], [6.742, 7.006, 8.924], [0.547, 4.514, 9.027], [0.547, 9.516, 9.027], [5.348, 4.514, 9.027], [5.348, 9.516, 9.027], [3.844, 2.928, 10.357], [3.844, 7.931, 10.357], [8.646, 2.928, 10.357], [8.646, 7.931, 10.357], [3.358, 0.427, 10.357], [3.358, 5.43, 10.357], [8.16, 0.427, 10.357], [8.16, 5.43, 10.357], [2.401, 1.911, 10.707], [2.401, 6.913, 10.707], [7.202, 1.911, 10.707], [7.202, 6.913, 10.707], [0.0, 4.412, 10.707], [0.0, 9.414, 10.707], [4.802, 4.412, 10.707], [4.802, 9.414, 10.707], [1.436, 3.376, 11.116], [1.437, 8.378, 11.116], [6.238, 3.376, 11.116], [6.238, 8.378, 11.116], [0.972, 0.886, 11.116], [0.972, 5.888, 11.116], [5.774, 0.886, 11.117], [5.773, 5.888, 11.116], [4.326, 4.311, 12.526], [4.326, 9.316, 12.521], [9.126, 4.309, 12.529], [9.124, 9.316, 12.522], [2.972, 1.811, 12.415], [2.978, 6.812, 12.41], [7.766, 1.814, 12.424], [7.773, 6.811, 12.418], [1.396, 0.299, 13.924], [1.396, 5.304, 13.916], [6.194, 0.308, 13.941], [6.196, 5.307, 13.93], [0.954, 2.7, 13.918], [0.953, 7.704, 13.895], [5.759, 2.714, 13.928], [5.761, 7.712, 13.912], [9.572, 4.217, 14.308], [9.567, 9.214, 14.298], [4.76, 4.224, 14.306], [4.76, 9.22, 14.297], [2.421, 1.726, 14.051], [2.42, 6.732, 14.042], [7.224, 1.735, 14.064], [7.226, 6.732, 14.057], [3.296, 3.149, 14.612], [3.293, 8.155, 14.599], [8.104, 3.151, 14.634], [8.103, 8.153, 14.612], [3.719, 0.692, 14.644], [3.717, 5.7, 14.639], [8.524, 0.691, 14.65], [8.525, 5.694, 14.652], [0.496, 4.127, 15.925], [0.488, 9.115, 15.916], [5.264, 4.134, 15.933], [5.263, 9.113, 15.926], [2.954, 6.698, 18.108], [4.4, 8.992, 18.08], [2.222, 0.579, 18.113], [3.689, 2.822, 18.11], [5.165, 5.206, 18.082], [6.68, 7.462, 18.118], [8.111, 9.78, 18.13], [5.934, 1.334, 18.117], [7.41, 3.602, 18.116], [8.839, 5.929, 18.111], [0.755, 8.197, 18.082], [9.608, 2.06, 18.126], [1.511, 4.416, 18.083], [1.102, 6.353, 19.898], [2.618, 8.633, 19.892], [0.375, 0.155, 19.91], [1.854, 2.475, 19.917], [3.297, 4.766, 19.894], [4.813, 7.049, 19.896], [6.276, 9.395, 19.908], [4.065, 0.922, 19.913], [5.544, 3.242, 19.905], [7.017, 5.539, 19.913], [8.499, 7.853, 19.917], [7.76, 1.697, 19.926], [9.238, 4.007, 19.909], [2.958, 6.701, 21.776], [4.436, 9.01, 21.776], [2.22, 0.544, 21.776], [3.697, 2.853, 21.776], [5.174, 5.162, 21.776], [6.652, 7.47, 21.776], [8.129, 9.779, 21.776], [5.913, 1.314, 21.776], [7.39, 3.623, 21.776], [8.868, 5.931, 21.776], [0.742, 8.24, 21.776], [9.607, 2.084, 21.776], [1.481, 4.392, 21.776], [1.112, 6.316, 23.67], [2.589, 8.625, 23.67], [0.373, 0.16, 23.67], [1.85, 2.468, 23.67], [3.328, 4.777, 23.67], [4.805, 7.086, 23.67], [6.282, 9.394, 23.67], [4.066, 0.929, 23.67], [5.544, 3.238, 23.67], [7.021, 5.547, 23.67], [8.499, 7.855, 23.67], [7.76, 1.699, 23.67], [9.237, 4.008, 23.67]]}, "structure_relaxed_by_DFT": {"cell_angstrom": [[9.603, 0.0, 0.0], [0.0, 10.004, 0.0], [0.0, 0.0, 29.17]], "elements": ["F", "F", "F", "F", "F", "F", "F", "F", "F", "F", "F", "F", "Al", "Al", "Al", "Al", "Al", "Al", "Al", "Al", "F", "F", "F", "F", "F", "F", "F", "F", "F", "F", "F", "F", "F", "F", "F", "F", "F", "F", "F", "F", "F", "F", "F", "F", "Al", "Al", "Al", "Al", "Al", "Al", "Al", "Al", "F", "F", "F", "F", "F", "F", "F", "F", "F", "F", "F", "F", "F", "F", "F", "F", "F", "F", "F", "F", "F", "F", "F", "F", "Al", "Al", "Al", "Al", "Al", "Al", "Al", "Al", "F", "F", "F", "F", "F", "F", "F", "F", "F", "F", "F", "F", "Rh", "Rh", "Rh", "Rh", "Rh", "Rh", "Rh", "Rh", "Rh", "Rh", "Rh", "Rh", "Rh", "Rh", "Rh", "Rh", "Rh", "Rh", "Rh", "Rh", "Rh", "Rh", "Rh", "Rh", "Rh", "Rh", "Rh", "Rh", "Rh", "Rh", "Rh", "Rh", "Rh", "Rh", "Rh", "Rh", "Rh", "Rh", "Rh", "Rh", "Rh", "Rh", "Rh", "Rh", "Rh", "Rh", "Rh", "Rh", "Rh", "Rh", "Rh", "Rh"], "positions_angstrom": [[2.884, 2.199, 5.5], [2.884, 7.201, 5.5], [7.686, 2.199, 5.5], [7.686, 7.201, 5.5], [1.29, 0.629, 6.813], [1.29, 5.631, 6.813], [6.091, 0.629, 6.813], [6.091, 5.631, 6.813], [0.893, 3.173, 6.856], [0.893, 8.175, 6.856], [5.695, 3.173, 6.856], [5.695, 8.175, 6.856], [0.002, 4.584, 7.382], [0.002, 9.586, 7.382], [4.803, 4.584, 7.382], [4.803, 9.586, 7.382], [2.368, 2.1, 7.082], [2.368, 7.102, 7.082], [7.17, 2.1, 7.082], [7.17, 7.102, 7.082], [3.357, 3.596, 7.564], [3.357, 8.598, 7.564], [8.158, 3.596, 7.564], [8.158, 8.598, 7.564], [3.769, 0.99, 7.54], [3.769, 5.992, 7.54], [8.57, 0.99, 7.54], [8.57, 5.992, 7.54], [1.941, 2.004, 8.924], [1.941, 7.006, 8.924], [6.742, 2.004, 8.924], [6.742, 7.006, 8.924], [0.547, 4.514, 9.027], [0.547, 9.516, 9.027], [5.348, 4.514, 9.027], [5.348, 9.516, 9.027], [3.844, 2.928, 10.357], [3.844, 7.931, 10.357], [8.646, 2.928, 10.357], [8.646, 7.931, 10.357], [3.358, 0.427, 10.357], [3.358, 5.43, 10.357], [8.16, 0.427, 10.357], [8.16, 5.43, 10.357], [2.401, 1.911, 10.707], [2.401, 6.913, 10.707], [7.202, 1.911, 10.707], [7.202, 6.913, 10.707], [0.0, 4.412, 10.707], [0.0, 9.414, 10.707], [4.802, 4.412, 10.707], [4.802, 9.414, 10.707], [1.444, 3.387, 11.066], [1.443, 8.39, 11.066], [6.245, 3.387, 11.066], [6.246, 8.39, 11.066], [0.96, 0.897, 11.065], [0.96, 5.899, 11.063], [5.762, 0.897, 11.064], [5.762, 5.899, 11.064], [4.343, 4.316, 12.467], [4.331, 9.314, 12.458], [9.141, 4.32, 12.467], [9.136, 9.314, 12.464], [2.926, 1.812, 12.408], [2.907, 6.816, 12.419], [7.719, 1.819, 12.412], [7.717, 6.807, 12.418], [1.41, 0.292, 13.846], [1.409, 5.302, 13.882], [6.21, 0.297, 13.834], [6.215, 5.293, 13.889], [0.954, 2.708, 13.825], [0.957, 7.721, 13.869], [5.752, 2.718, 13.863], [5.762, 7.718, 13.84], [9.587, 4.214, 14.24], [9.581, 9.228, 14.236], [4.775, 4.223, 14.244], [4.784, 9.226, 14.225], [2.409, 1.729, 14.096], [2.413, 6.74, 14.12], [7.206, 1.734, 14.101], [7.215, 6.735, 14.116], [3.302, 3.182, 14.525], [3.322, 8.19, 14.528], [8.112, 3.18, 14.527], [8.122, 8.184, 14.533], [3.766, 0.7, 14.544], [3.771, 5.705, 14.545], [8.558, 0.7, 14.55], [8.571, 5.696, 14.567], [0.503, 4.056, 15.849], [0.492, 9.172, 15.855], [5.255, 4.108, 15.874], [5.328, 9.138, 15.833], [2.926, 6.7, 17.82], [4.363, 8.998, 17.819], [2.216, 0.586, 17.834], [3.655, 2.812, 17.838], [5.158, 5.24, 17.81], [6.664, 7.447, 17.831], [8.073, 9.791, 17.849], [5.922, 1.348, 17.842], [7.397, 3.602, 17.852], [8.823, 5.94, 17.849], [0.741, 8.162, 17.812], [9.585, 2.046, 17.852], [1.519, 4.43, 17.813], [1.088, 6.352, 19.628], [2.598, 8.633, 19.626], [0.364, 0.156, 19.63], [1.833, 2.473, 19.648], [3.285, 4.771, 19.622], [4.79, 7.048, 19.617], [6.262, 9.384, 19.634], [4.053, 0.926, 19.642], [5.516, 3.239, 19.633], [7.002, 5.54, 19.647], [8.48, 7.862, 19.645], [7.744, 1.698, 19.655], [9.225, 4.015, 19.637], [2.941, 6.701, 21.507], [4.418, 9.01, 21.507], [2.202, 0.544, 21.507], [3.68, 2.853, 21.507], [5.157, 5.162, 21.507], [6.635, 7.47, 21.507], [8.112, 9.779, 21.507], [5.896, 1.314, 21.507], [7.373, 3.623, 21.507], [8.851, 5.931, 21.507], [0.725, 8.24, 21.507], [9.589, 2.083, 21.507], [1.464, 4.392, 21.507], [1.094, 6.316, 23.401], [2.572, 8.625, 23.401], [0.356, 0.16, 23.401], [1.833, 2.468, 23.401], [3.31, 4.777, 23.401], [4.788, 7.086, 23.401], [6.265, 9.394, 23.401], [4.049, 0.929, 23.401], [5.527, 3.238, 23.401], [7.004, 5.546, 23.401], [8.481, 7.855, 23.401], [7.743, 1.699, 23.401], [9.22, 4.007, 23.401]]}, "run_times": ["search of a film's placings with PET-MAD (148 atoms): 65 s on 16 vCPUs (AMD EPYC).", "r²SCAN+rVV10 relaxation of a slab, 5 runs (52 to 148 atoms): 41 to 599 s each on 16 vCPUs (AMD EPYC).", "r²SCAN+rVV10 levels of a slab (148 atoms): 98 s on 16 vCPUs (AMD EPYC)."]}